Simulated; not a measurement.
{"film": "Al3Sc", "face": "Al₃Sc(111)", "precursor": "Sc(acac)3", "co_reactants": ["Al(CH3)3"], "abbreviations": {"Hacac": "acetylacetone (enol), C5H8O2", "acac": "acetylacetonate, C5H7O2"}, "about": "A calculated cycle of thermal atomic layer deposition (ALD), in growth on one face of the film itself, so it says nothing of nucleation on another material. Its values are calculated, and use a measurement only where they say so. The precursor and the process may never have been tried, and volatility wasn't calculated. * marks an adsorbed species, (g) a gas and (s) a solid. Formulas show which atoms are joined, and no multiple bonds.", "caveat": "In rev-vdW-DF2's tests of this slab with Cl, CO and an adatom, a finer k-mesh than the energies' moved an energy of adsorption by up to 0.03 eV (2.3%), a wider cell (where the site was the same) by 0.04 eV (2.8%), and more held layers by 0.11 eV (7.6%), where the percentages are of those energies' mean size.", "series": ["Thermal ALD on Al₃Sc(111) with Al(CH3)3, in which the metal's precursor changes", "Thermal ALD on Al₃Sc(111) from Sc(acac)3, in which the co-reactant changes", "Thermal ALD from Sc(acac)3 and Al(CH3)3, in which the film or its face changes"], "conditions": "Sc(acac)3 at 10 Pa for 2 s, then Al(CH3)3 at 100 Pa for 10 s, each followed by 5 s in vacuum. Single Al(CH3)3 units are in equilibrium with larger molecules, which are taken to land as such units with no barrier.", "method": {"slab": "The slab was cut from the crystal at rev-vdW-DF2's lattice (a = 4.094 Å), and is 7.3 Å thick, with its lowest 50% of atoms held and Al and Sc outermost. In rev-vdW-DF2 it had the lowest surface energy of 9 endings of 5 low-index faces that aren't polar, each in its smallest cell, at chemical potentials midway between those of the film's equilibria with its two neighbouring solids.", "dft": "Plane-wave PAW DFT in our DFT code. Each adsorbed fragment and each step was calculated alone on a slab about 11 to 14 Å wide. Learned potentials proposed poses and paths, and rev-vdW-DF2 gave the structures and the adsorbates' harmonic vibrations. r²SCAN+rVV10, optB88-vdW and RPBE are single points on those. optB88-vdW is close kin to rev-vdW-DF2, so their agreement shows little. RPBE has no dispersion, and can leave a molecule unbound on those structures, which acts as a false barrier to its landing, so its kinetics means little for bulky precursors.", "network": "The steps were listed by rule: the loss of each ligand, the scissions of small fragments, chosen transfers of H and of ligands, and the ways to volatile products. A step outside that list may be faster. A metal complex or silane that any of our cycles doses is taken only in the pose in which it lands, even where a step makes it on the face. Some have a form that is lower by 0.2 to about 2 eV, so such a step can be far too slow. A larger ligand breaks down only by the one or two routes that a rough search with the learned potential PET-MAD found easiest, and takes H in one order. That choice matters: for one Ru precursor, adding other cycles' carbon fragments cut the growth 7 to 600 times, and the precursor's own deposition thousands of times. The co-reactant by itself runs on all this cycle's steps, which depend on the precursor's ligands, so its own deposit, and whether growth counts as self-limited, can differ greatly between cycles on one face.", "rates": "Harmonic transition-state theory, on the adsorbates' own modes less a saddle's lowest, with those under 50 cm⁻¹ raised to that, and ideal gases with their full entropy. There's no tunnelling, and equivalent paths count once. Diffusion and a molecule's landing in its adsorbed state are assumed to have no barrier. An atom joins or leaves a solid, with no barrier, as a bare adatom. On a flat face a lone one usually lies well above the solid, so the last ligand may leave more easily at a real step or island. A metal atom can also do so with one of the face's O, as at a kink, and in a further run with one halogen. Either can give etching, which may or may not be real. Where DFT's layers of a compound film's own elements, or of Al or Zn, gather into islands, atoms also pass straight between those and the solids, which can speed etching as well as growth, though a step's values are a lone adatom's. Other atoms first have to leave theirs.", "simulation": "Our own mean-field rate equations, with 15 sites a nm² and nothing fitted to measurements, ran from the clean face for up to 100 cycles. Residues can go on building up for thousands, so even a growth that isn't marked as still changing may later fall, or stop. By-products never return, one with a metal, Si or B but no C or H leaves no faster than its vapour pressure in that functional allows (where it isn't also a reactant, and the calculated solids and 100 Pa of O2 can make it up; RPBE's is often many powers of ten above the others', and can give false etching), and the face keeps its structure. In a cycle, residues stay on top and block the face, and a solid that their chemical potentials favour is only noted. The precursor was also run by itself, on the steps that all its cycles on this face share, and once more with its metal's carbides, nitrides, oxides and phosphides free to grow and one atomic layer of the film within reach. Any carbon of its own can also become graphite, with no barrier, in a third such run, and in no other. In those three its own O, and its N except on a nitride, are crowded as its other fragments are. No other solid has a surface of its own, so the model can miss the growth of an oxide that ends a real window. The cycles ended sooner only where they repeated exactly, or were very slow to integrate. Any others are marked as still changing if their deposit varied by over 5% plus 0.005 atoms a nm² in the last 30, unless they swing. A swing's mean can depend on the time steps. The metal and each calculated compound of the film's two elements can grow, with no barrier to nucleation or to mixing, though a bare metal atom reaches a compound only through its pure solid, and one atomic layer of the earlier film can react in each cycle, or in the whole of a reactant's run by itself. Many windows rest on that depth. Bare foreign adatoms that are under 1e-20 a site name no solid, unless the face also holds islands of them, or bare carbon chains.", "crowding": "A fragment's binding weakens as in DFT's layers of it, or of one with the same two or more atoms other than H, and steeply beyond the densest, which a small cell can make too sharp for a large ligand. Any other, and NH3, is raised by the layer's spreading pressure times its van der Waals footprint, and if it's volatile by at most its binding. Any attraction in DFT's layers is left out, unless single atoms gather into islands. A gas with a calculated vapour pressure counts as volatile above 1e-4 Pa, a sharp switch that can itself start or stop the growth. Only this cycle's own layers lend their curves, so another cycle on this face may crowd the same fragment differently. A molecule that may lie on top of the layer takes almost no room, so one that evaporates slowly can pile up past a layer. A metal complex's saddle is raised as its reactants are, and any other by the mean of its two sides. There are no hydrogen bonds between unlike species, so NH3 and H2O are hindered too much. In 5678 of our rev-vdW-DF2 calculations of a fragment or a saddle in a layer of another, made after this rule was chosen, the mean rise was 0.52 eV, and 0.80 eV by this rule, whose mean error was 0.50 eV (77% of the rises' mean size). 40% of those layers were of O, CO, Cl or F, and 75% on pure metals. A full layer can jam, since a step's products need their whole size in it, which can give a false lack of growth. Growth can be very sensitive to those sizes: making one residue 7% smaller cut one cycle's a hundredfold, and giving fragments that differ only in H their own sizes, in place of one, moved some onsets by over 200 K, in several functionals alike. The model also assumes that H crowds only H, that bare metal atoms crowd only each other, that a co-reactant's own O, N, halogen, Si, B, Al or Zn species crowd only each other (but for O beside a halide or oxide precursor), and that all the rest crowd each other. In DFT's layers those groups do crowd each other. The assumption stands in for a real layer's defects and for reactions on top of it, so the groups' amounts can add up to more than a real face holds. One further run has a single group. Where a layer was calculated in two cells, and its lone fragment binds more strongly in the wider one than in the narrower, that gain is left out, as is any smaller repulsion."}, "checks_against_measurements": ["This model missed our pass mark against published processes (70% of each outcome right, and temperatures within 50 K, better than guessing their median and 75% in order). So did an earlier version, whose cases guided its changes. It ran at its own doses, on flat faces, and is fitted to no case, but wasn't built blind to any. Growth counted, self-limited or not, at any temperature that the paper tried, unless one foreign solid stayed favoured. The figures are rev-vdW-DF2's. Its new cases are too few for a pass. Of 6 processes that grew the metal, it grew it in 3, but all of those are just old cases with one more dose. In 6 that grew an oxide or a nitride, it grew no metal, but nothing else either. For 7 precursors, its temperatures of decomposition were a mean 219 K from the published ones (42% of the absolute temperature; +162 K with its sign), or 120 K (23%; +40 K) if their carbon can become graphite, against 85 K for guessing their median. Many of the published ones are only upper bounds, and one is disputed. On the old cases, which are no test of the changes, it grew the metal in 19 of the 24 that did (RPBE in 4, and rev-vdW-DF2 in 2 if every adsorbate crowds every other), and wrongly in 3 of the 11 that didn't. It was off by 78 K (16%; +58 K) in 18 lowest reported temperatures of growth, against 47 K for guessing, and by 267 K (50%; +255 K) in 8 of decomposition, or 126 K (24%; +37 K) with graphite, against 86 K. Temperatures outside 50 to 650 °C count as those ends, and without graphite 9 of the 15 precursors didn't decompose below 650 °C. Most of the processes that grew the metal burn the ligands of Ru, Rh or Ir, and none confirms the model's growth from a chloride, or of a silicide or an aluminide.", "Against the tabulated enthalpies of 26 whole reactions of 12 precursors (halides, carbonyls and RuO₄), for each molecule of precursor, the mean absolute error was 1.57 eV (47% of the mean size) in rev-vdW-DF2, 1.59 (47%) in r²SCAN+rVV10, 1.94 (57%) in optB88-vdW and 1.76 (52%) in RPBE. Every one was too far uphill in every method, so the methods' spread doesn't show this error. VASP repeated three of them in all but RPBE, and was a further 0.05 to 0.36 eV uphill (2% to 13% of the error). In rev-vdW-DF2, 93 differences between them of over 0.3 eV (5.1 on average) were 15% off, and 95% had the right sign. So rev-vdW-DF2 missed our pass mark (0.5 eV and 15%). For 3 that burn two precursors' ligands, the mean absolute error was 5.53 eV (8.9% of the mean size) in rev-vdW-DF2, 4.46 (7.1%) in r²SCAN+rVV10, 5.67 (9.1%) in optB88-vdW and 4.88 (7.8%) in RPBE. So rev-vdW-DF2 missed our pass mark (the same).", "Against 15 barriers of small molecules on Ru, Rh, Ir and NiAl, derived from measurements (three are those of functionals that match molecular beams, one of them RPBE), the mean absolute error was 0.41 eV (46% of the mean size) in rev-vdW-DF2, 0.50 (55%) in r²SCAN+rVV10, 0.35 (39%) in optB88-vdW and 0.16 (18%) in RPBE. On average rev-vdW-DF2 put the 7 from the gas 0.56 eV (77%) too low, the 5 splittings on the surface 0.29 eV (31%) too low and the 3 recombinations 0.28 eV (22%) too high. In rev-vdW-DF2, 29 differences between them of over 0.2 eV (0.87 on average) were 58% off, and 86% had the right sign. So rev-vdW-DF2 missed our pass mark (0.2 eV and 25%, with differences under 50% off and 85% right in sign). RPBE met it. Trends between faces are barely tested. No measured case had a halogen, a precursor or a large ligand, or was on Mo or a silicide.", "Against 9 binding energies of H, O and small molecules on Ru, Rh and Ir, derived from measurements, the mean absolute error was 0.33 eV (29% of the mean size) in rev-vdW-DF2, 0.49 (43%) in r²SCAN+rVV10, 0.33 (29%) in optB88-vdW and 0.29 (25%) in RPBE. In rev-vdW-DF2, all of them were too strong. RPBE's error is mostly that of NH₃ and two alkanes, which it binds too weakly or not at all. In rev-vdW-DF2, 7 differences between them of over 0.2 eV (0.61 on average) were 25% off, and 100% had the right sign. So rev-vdW-DF2 missed our pass mark (0.2 eV and 25%, with differences under 50% off and 85% right in sign). Trends between faces are barely tested. No measured case had a halogen, a precursor or a large ligand, or was on Mo or a compound."], "this_network": {"fragments": 60, "steps": {"with a saddle": 87, "with no saddle on their lowest proposed path": 2}, "layers": 14}, "how_steps_are_given": "Each functional's list is the reaction energy and the barrier (electronic, in eV), and log10 of the rate constant per second at 200, 300 and 400 °C. All are for the bare face, and count from reactants that lie apart, so crowding changes them. A rate is the constant times each reactant's coverage, and a landing's is for one site at its dose's pressure. The bonds and the prefactor are rev-vdW-DF2's, and the prefactor goes with the electronic barrier at 300 °C. The lists of fastest steps rank only scissions, chosen transfers and desorption, and not additions or most other reverse steps, which may be faster.", "cycle": {"simulation": "rev-vdW-DF2's at 400 °C", "outcome": "the cycles deposit an excess of the co-reactant's metal, with solid C favoured; the co-reactant by itself, from the clean face, goes on depositing its own metal", "route": "A closed route for one unit of film, which doesn't run at any useful rate. It's pieced together from the commonest steps in any of that simulation's cycles, with a preference for taking up a co-reactant and for ordinary by-products.", "net": {"reaction": "Sc(acac)3(g) + 6 Al(CH3)3(g) → Al3Sc(s) + 3 Al(acac)(CH3)2(g) + 4 CH3CCH(g) + 10 H2(g)", "electronic energy, and free energy at 200, 300 and 400 °C with each gas at 1 bar, in eV": {"rev-vdW-DF2": [9.31, 2.92, 1.92, 0.9], "r²SCAN+rVV10": [10.44, 4.04, 3.04, 2.03], "optB88-vdW": [9.7, 3.3, 2.3, 1.28], "RPBE": [9.81, 3.42, 2.42, 1.4]}, "agreement": "The functionals agree on the sign at 300 °C, where they differ by up to 1.12 eV, or 46% of its mean size.", "by_other_methods": {"about": "Enthalpy at 298 K, partly from measurement. The gases and the solid's free atoms are in each method, in Gaussians, with rev-vdW-DF2's vibrations. The atoms condense by their elements' measured enthalpies of sublimation (CRC Handbook, 2000), and a compound forms from its elements in rev-vdW-DF2. It has no spin–orbit coupling, whose lowering of a heavy atom would put deposition further downhill. No rate or simulation uses it. Against the tabulated enthalpies of 12 reductions of gaseous halides and oxides by H₂, the mean absolute error was 0.46 eV (20% of the mean size) in ωB97M-V, 0.55 (23%) in ωB97M(2) and 0.35 (15%) in CCSD(T). So ωB97M-V missed our pass mark (0.5 eV and 15%). On the 26 reactions by which the slabs' methods were checked, the mean absolute error was 0.72 eV (21% of the mean size) in ωB97M-V, 0.85 (25%) in ωB97M(2) and 0.32 (9.4%) in CCSD(T). On the 3 that burn ligands, the mean absolute error was 1.68 eV (2.7% of the mean size) in ωB97M-V, 1.68 (2.7%) in ωB97M(2) and 0.32 (2.1%) in CCSD(T) (on the 1 that gave a value). No scored case had Rh or Ir.", "enthalpy_at_25_°C_eV": {"ωB97M-V": 8.86, "ωB97M(2)": 8.71}}}, "doses": [{"dose": "Sc(acac)3", "sum": "Sc(acac)3(g) + 16/3 Al(CH3)* + 10/3 C2* → 1/3 Al3Sc(s) + 7/3 Al(acac)* + 2/3 Sc(acac)* + 2 Al* + 4 CH3CCH(g)", "steps": [{"step": "Sc(acac)3(g) → Sc(acac)3*", "rev-vdW-DF2": [-2.92, 0.0, 3.6, 3.6, 3.6], "r²SCAN+rVV10": [-3.1, 0.0, 3.6, 3.6, 3.6], "optB88-vdW": [-3.14, 0.0, 3.6, 3.6, 3.6], "RPBE": [0.71, 0.71, -13.2, -11.9, -10.9]}, {"step": "Sc(acac)3* → Sc(acac)2* + acac*", "note": "Its top is the highest of several saddles.", "rev-vdW-DF2": [0.02, 0.54, 7.2, 8.2, 8.9], "r²SCAN+rVV10": [0.1, 0.72, 5.4, 6.7, 7.6], "optB88-vdW": [0.08, 0.58, 6.9, 7.9, 8.7], "RPBE": [0.12, 0.24, 10.4, 10.9, 11.2], "bonds_at_the_saddle": "Sc–O 3.33 Å", "log10_prefactor": 13.0}, {"step": "Sc(acac)2* → Sc(acac)* + acac*", "rev-vdW-DF2": [0.62, 0.76, 5.5, 7.0, 8.0], "r²SCAN+rVV10": [0.66, 0.83, 4.8, 6.4, 7.5], "optB88-vdW": [0.67, 0.76, 5.5, 7.0, 8.0], "RPBE": [-0.34, 0.06, 13.0, 13.1, 13.1], "bonds_at_the_saddle": "Sc–C 3.26 Å", "log10_prefactor": 13.7}, {"step": "Sc(acac)* → Sc* + acac*", "times": "1/3", "rev-vdW-DF2": [1.34, 1.82, -6.4, -3.1, -0.8], "r²SCAN+rVV10": [1.44, 2.01, -8.4, -4.8, -2.2], "optB88-vdW": [1.34, 1.81, -6.2, -3.0, -0.6], "RPBE": [1.9, 2.52, -13.9, -9.2, -6.0], "bonds_at_the_saddle": "Sc–C 3.76 Å", "log10_prefactor": 12.9}, {"step": "Al(CH3)* → Al* + CH3*", "times": "16/3", "rev-vdW-DF2": [0.27, 1.21, 1.0, 3.1, 4.7], "r²SCAN+rVV10": [0.29, 1.36, -0.7, 1.8, 3.5], "optB88-vdW": [0.29, 1.19, 1.2, 3.3, 4.8], "RPBE": [0.53, 1.39, -0.9, 1.6, 3.3], "bonds_at_the_saddle": "Al–C 3.01 Å", "log10_prefactor": 13.8}, {"step": "Al* + acac* → Al(acac)*", "times": "7/3", "note": "Its top is the highest of several saddles.", "rev-vdW-DF2": [0.1, 0.86, 3.0, 4.5, 5.6], "r²SCAN+rVV10": [0.09, 1.14, 0.0, 2.1, 3.5], "optB88-vdW": [0.13, 0.85, 3.1, 4.6, 5.7], "RPBE": [-0.4, 1.3, -1.6, 0.7, 2.4], "bonds_at_the_saddle": "Al–C 3.24 Å", "log10_prefactor": 12.1}, {"step": "CH3* → CH2* + H*", "times": "16/3", "rev-vdW-DF2": [-0.32, 0.99, 3.8, 5.4, 6.5], "r²SCAN+rVV10": [-0.38, 1.02, 3.5, 5.1, 6.3], "optB88-vdW": [-0.34, 1.04, 3.2, 4.9, 6.1], "RPBE": [-0.17, 1.11, 2.5, 4.3, 5.6], "bonds_at_the_saddle": "C–H 1.59 Å", "log10_prefactor": 14.1}, {"step": "CH2* → CH* + H*", "times": "16/3", "rev-vdW-DF2": [0.47, 1.29, 1.1, 3.2, 4.7], "r²SCAN+rVV10": [0.41, 1.38, 0.0, 2.3, 4.0], "optB88-vdW": [0.41, 1.29, 1.0, 3.2, 4.7], "RPBE": [0.58, 1.33, 0.6, 2.8, 4.4], "bonds_at_the_saddle": "C–H 1.71 Å", "log10_prefactor": 14.5}, {"step": "2 CH* → C2H2*", "times": "2/3", "rev-vdW-DF2": [-0.45, 0.61, 6.1, 7.3, 8.1], "r²SCAN+rVV10": [-0.24, 0.81, 3.9, 5.5, 6.5], "optB88-vdW": [-0.34, 0.67, 5.4, 6.7, 7.6], "RPBE": [-0.64, 0.54, 6.8, 7.9, 8.6], "bonds_at_the_saddle": "C–C 2.39 Å", "log10_prefactor": 12.6}, {"step": "C2H2* → CHC* + H*", "times": "2/3", "rev-vdW-DF2": [0.38, 1.45, -0.4, 2.0, 3.7], "r²SCAN+rVV10": [0.25, 1.52, -1.2, 1.4, 3.2], "optB88-vdW": [0.35, 1.47, -0.7, 1.8, 3.5], "RPBE": [0.59, 1.52, -1.3, 1.3, 3.1], "bonds_at_the_saddle": "C–H 1.57 Å", "log10_prefactor": 14.7}, {"step": "C2* + H* → CHC*", "times": "10/3", "rev-vdW-DF2": [0.21, 1.09, 1.6, 3.6, 5.0], "r²SCAN+rVV10": [0.19, 1.19, 0.6, 2.8, 4.3], "optB88-vdW": [0.26, 1.14, 1.1, 3.2, 4.7], "RPBE": [0.07, 1.06, 1.9, 3.9, 5.3], "bonds_at_the_saddle": "C–H 1.58 Å", "log10_prefactor": 13.2}, {"step": "CHC* + H* → CH2C*", "times": "4", "rev-vdW-DF2": [-0.2, 0.81, 4.9, 6.5, 7.6], "r²SCAN+rVV10": [-0.03, 0.98, 3.1, 5.0, 6.3], "optB88-vdW": [-0.19, 0.87, 4.3, 5.9, 7.1], "RPBE": [-0.46, 0.67, 6.5, 7.8, 8.7], "bonds_at_the_saddle": "C–H 1.57 Å", "log10_prefactor": 13.6}, {"step": "CH2C* + CH* → CH2CCH*", "times": "4", "rev-vdW-DF2": [-0.32, 0.65, 5.8, 7.0, 7.8], "r²SCAN+rVV10": [-0.22, 0.78, 4.4, 5.8, 6.8], "optB88-vdW": [-0.2, 0.71, 5.1, 6.5, 7.4], "RPBE": [-0.33, 0.66, 5.6, 6.8, 7.7], "bonds_at_the_saddle": "C–C 2.11 Å", "log10_prefactor": 12.7}, {"step": "CH2CCH* + H* → CH3CCH*", "times": "4", "rev-vdW-DF2": [-0.27, 0.73, 5.5, 6.9, 7.8], "r²SCAN+rVV10": [-0.25, 0.82, 4.6, 6.1, 7.2], "optB88-vdW": [-0.28, 0.76, 5.2, 6.6, 7.6], "RPBE": [-0.5, 0.7, 5.8, 7.1, 8.0], "bonds_at_the_saddle": "C–H 1.71 Å", "log10_prefactor": 13.3}, {"step": "CH3CCH* → CH3CCH(g)", "times": "4", "rev-vdW-DF2": [2.22, 2.22, -5.9, -1.9, 0.8], "r²SCAN+rVV10": [2.37, 2.37, -7.5, -3.2, -0.3], "optB88-vdW": [2.24, 2.24, -6.1, -2.1, 0.7], "RPBE": [1.42, 1.42, 2.5, 5.1, 6.8], "log10_prefactor": 17.6}, {"step": "Sc* → Sc(s)", "times": "1/3", "reaction_energy_eV": {"rev-vdW-DF2": -0.43, "r²SCAN+rVV10": -0.4, "optB88-vdW": -0.45, "RPBE": -0.41}}, {"step": "Sc(s) + Al* → ScAl(s)", "times": "1/3", "reaction_energy_eV": {"rev-vdW-DF2": -1.0, "r²SCAN+rVV10": -1.02, "optB88-vdW": -0.94, "RPBE": -0.97}}, {"step": "1/2 ScAl(s) + Al* → 1/2 Al3Sc(s)", "times": "2/3", "reaction_energy_eV": {"rev-vdW-DF2": -0.53, "r²SCAN+rVV10": -0.54, "optB88-vdW": -0.47, "RPBE": -0.54}}]}, {"dose": "Al(CH3)3", "sum": "7/3 Al(acac)* + 2/3 Sc(acac)* + 6 Al(CH3)3(g) + 2 Al* → 2/3 Al3Sc(s) + 3 Al(acac)(CH3)2(g) + 16/3 Al(CH3)* + 10 H2(g) + 10/3 C2*", "steps": [{"step": "Sc(acac)* → Sc* + acac*", "times": "2/3", "values": "as above"}, {"step": "Al(CH3)3(g) → Al(CH3)3*", "times": "6", "rev-vdW-DF2": [-1.07, 0.0, 5.0, 4.9, 4.9], "r²SCAN+rVV10": [-1.15, 0.0, 5.0, 4.9, 4.9], "optB88-vdW": [-1.11, 0.0, 5.0, 4.9, 4.9], "RPBE": [-0.2, 0.0, 1.9, 1.7, 1.6]}, {"step": "Al(CH3)3* → Al(CH3)2* + CH3*", "times": "6", "rev-vdW-DF2": [-0.35, 0.21, 9.8, 10.2, 10.4], "r²SCAN+rVV10": [-0.42, 0.16, 10.3, 10.6, 10.8], "optB88-vdW": [-0.3, 0.25, 9.4, 9.8, 10.1], "RPBE": [-0.28, 0.3, 8.8, 9.4, 9.8], "bonds_at_the_saddle": "Al–C 2.40 Å", "log10_prefactor": 12.0}, {"step": "Al(CH3)2* → Al(CH3)* + CH3*", "times": "6", "rev-vdW-DF2": [0.06, 0.84, 3.7, 5.2, 6.3], "r²SCAN+rVV10": [-0.02, 0.79, 4.1, 5.6, 6.6], "optB88-vdW": [0.08, 0.87, 3.3, 4.9, 6.0], "RPBE": [0.09, 0.89, 3.2, 4.8, 5.9], "bonds_at_the_saddle": "Al–C 2.23 Å", "log10_prefactor": 12.6}, {"step": "Al(acac)* + CH3* → Al(acac)(CH3)*", "times": "7/3", "rev-vdW-DF2": [-0.5, 0.6, 6.5, 7.6, 8.4], "r²SCAN+rVV10": [-0.47, 0.64, 6.1, 7.3, 8.1], "optB88-vdW": [-0.61, 0.59, 6.6, 7.7, 8.4], "RPBE": [0.05, 0.7, 5.5, 6.8, 7.7], "bonds_at_the_saddle": "Al–C 2.36 Å", "log10_prefactor": 12.9}, {"step": "Al(CH3)* + acac* → Al(acac)(CH3)*", "times": "2/3", "note": "Its top is the highest of several saddles.", "rev-vdW-DF2": [-0.13, 0.34, 7.7, 8.2, 8.6], "r²SCAN+rVV10": [-0.09, 0.4, 7.1, 7.7, 8.2], "optB88-vdW": [-0.2, 0.31, 8.0, 8.5, 8.9], "RPBE": [0.18, 0.72, 3.6, 4.9, 5.8], "bonds_at_the_saddle": "Al–O 1.82 Å", "log10_prefactor": 11.2}, {"step": "Al(acac)(CH3)* + CH3* → Al(acac)(CH3)2*", "times": "3", "rev-vdW-DF2": [0.04, 0.95, 3.4, 5.2, 6.4], "r²SCAN+rVV10": [0.05, 1.05, 2.4, 4.3, 5.7], "optB88-vdW": [0.0, 0.94, 3.5, 5.3, 6.5], "RPBE": [0.18, 0.94, 3.5, 5.3, 6.5], "bonds_at_the_saddle": "Al–C 2.94 Å", "log10_prefactor": 13.5}, {"step": "Al(acac)(CH3)2* → Al(acac)(CH3)2(g)", "times": "3", "rev-vdW-DF2": [1.51, 1.51, 4.1, 6.9, 8.8], "r²SCAN+rVV10": [1.59, 1.59, 3.2, 6.1, 8.2], "optB88-vdW": [1.64, 1.64, 2.7, 5.7, 7.8], "RPBE": [-0.57, 0.0, 13.0, 13.1, 13.1], "log10_prefactor": 20.1}, {"step": "CH3* → CH2* + H*", "times": "20/3", "values": "as above"}, {"step": "CH2* → CH* + H*", "times": "20/3", "values": "as above"}, {"step": "2 CH* → C2H2*", "times": "10/3", "values": "as above"}, {"step": "C2H2* → CHC* + H*", "times": "10/3", "values": "as above"}, {"step": "CHC* → C2* + H*", "times": "10/3", "rev-vdW-DF2": [-0.21, 0.88, 5.0, 6.4, 7.5], "r²SCAN+rVV10": [-0.19, 1.01, 3.7, 5.4, 6.5], "optB88-vdW": [-0.26, 0.89, 4.9, 6.4, 7.4], "RPBE": [-0.07, 0.99, 3.9, 5.5, 6.7], "bonds_at_the_saddle": "C–H 1.58 Å", "log10_prefactor": 14.2}, {"step": "2 H* → H2*", "times": "10", "note": "Its top is the highest of several saddles.", "rev-vdW-DF2": [0.59, 1.05, 2.3, 4.3, 5.6], "r²SCAN+rVV10": [0.71, 1.14, 1.3, 3.5, 4.9], "optB88-vdW": [0.6, 1.1, 1.8, 3.8, 5.2], "RPBE": [0.52, 1.03, 2.5, 4.4, 5.8], "bonds_at_the_saddle": "H–H 1.01 Å", "log10_prefactor": 13.5}, {"step": "H2* → H2(g)", "times": "10", "rev-vdW-DF2": [0.28, 0.28, 11.8, 12.1, 12.3], "r²SCAN+rVV10": [0.3, 0.3, 11.5, 11.9, 12.2], "optB88-vdW": [0.27, 0.27, 11.9, 12.2, 12.4], "RPBE": [0.09, 0.09, 13.0, 13.1, 13.1], "log10_prefactor": 14.6}, {"step": "Sc* → Sc(s)", "times": "2/3", "values": "as above"}, {"step": "Sc(s) + Al* → ScAl(s)", "times": "2/3", "values": "as above"}, {"step": "1/2 ScAl(s) + Al* → 1/2 Al3Sc(s)", "times": "4/3", "values": "as above"}]}]}, "competing_reactions": {"fastest_steps_of_each_reactant_and_ligand": {"Sc(acac)3*": [{"step": "Sc(acac)3* → Sc(acac)2* + acac*", "values": "as above"}, {"step": "Sc(acac)3* → Sc(CH3C(O)CHC(CH2)O)(acac)2* + H*", "rev-vdW-DF2": [-0.19, 0.7, 5.9, 6.9, 7.6], "r²SCAN+rVV10": [-0.2, 0.69, 6.0, 7.0, 7.7], "optB88-vdW": [-0.16, 0.7, 5.8, 6.8, 7.6], "RPBE": [0.25, 1.12, 1.3, 3.1, 4.4], "bonds_at_the_saddle": "C–H 1.56 Å", "log10_prefactor": 13.0}, {"step": "Sc(acac)3* → Sc(acac)3(g)", "rev-vdW-DF2": [2.92, 2.92, -8.9, -3.4, 0.4], "r²SCAN+rVV10": [3.1, 3.1, -10.8, -5.0, -1.0], "optB88-vdW": [3.14, 3.14, -11.2, -5.3, -1.2], "RPBE": [-0.71, 0.0, 13.0, 13.1, 13.1], "log10_prefactor": 22.3}], "Al(CH3)3*": [{"step": "Al(CH3)3* → Al(CH3)2* + CH3*", "values": "as above"}, {"step": "Al(CH3)3* → Al(CH3)3(g)", "rev-vdW-DF2": [1.07, 1.07, 6.8, 8.6, 9.9], "r²SCAN+rVV10": [1.15, 1.15, 5.9, 7.9, 9.3], "optB88-vdW": [1.11, 1.11, 6.4, 8.3, 9.6], "RPBE": [0.2, 0.2, 13.0, 13.1, 13.1], "log10_prefactor": 18.1}], "acac*": [{"step": "acac* → CH3CCHC(CH3)O* + O*", "rev-vdW-DF2": [-1.69, 0.28, 9.7, 10.2, 10.5], "r²SCAN+rVV10": [-1.82, 0.28, 9.8, 10.2, 10.5], "optB88-vdW": [-1.75, 0.25, 10.0, 10.4, 10.7], "RPBE": [-1.32, 0.64, 5.9, 7.0, 7.8], "bonds_at_the_saddle": "C–O 1.76 Å", "log10_prefactor": 12.6}, {"step": "acac* → CH3C(O)CHC(CH2)O* + H*", "rev-vdW-DF2": [-0.06, 0.77, 5.8, 7.0, 7.8], "r²SCAN+rVV10": [-0.15, 0.78, 5.7, 6.9, 7.7], "optB88-vdW": [-0.1, 0.81, 5.5, 6.7, 7.5], "RPBE": [0.2, 1.09, 2.4, 4.2, 5.4], "bonds_at_the_saddle": "C–H 1.53 Å", "log10_prefactor": 13.8}], "CH3*": [{"step": "CH3* → CH2* + H*", "values": "as above"}, {"step": "CH3* → CH3(g)", "rev-vdW-DF2": [2.17, 2.17, -5.7, -1.9, 0.8], "r²SCAN+rVV10": [2.07, 2.07, -4.6, -1.0, 1.6], "optB88-vdW": [2.15, 2.15, -5.4, -1.6, 1.0], "RPBE": [1.66, 1.66, -0.2, 2.7, 4.6], "log10_prefactor": 17.2}]}, "the_precursor_alone": {"about": "One dose and purge of the precursor on the clean face at 400 °C, in rev-vdW-DF2's simulation.", "gases_given_off_less_taken_up_per_nm2": {"H2(g)": 6.0, "Sc(acac)3(g)": -0.8, "CH3CCH(g)": 0.45, "C2H2(g)": 0.23, "CH3C(O)CHCCH2(g)": 0.0056}, "left_on_each_nm2": {"O*": 4.0, "C2*": 3.9, "C*": 0.48, "Sc(acac)*": 0.26, "Al*": 0.13, "Al(acac)*": 0.077}, "one_of_its_routes": "Sc(acac)3(g) → Sc(acac)* + 2 CH3CCH(g) + 3 H2(g) + 2 C2* + 4 O*", "steps": [{"step": "Sc(acac)3(g) → Sc(acac)3*", "values": "as above"}, {"step": "Sc(acac)3* → Sc(acac)2* + acac*", "values": "as above"}, {"step": "Sc(acac)2* → Sc(acac)* + acac*", "values": "as above"}, {"step": "acac* → CH3CCHC(CH3)O* + O*", "times": "2", "values": "as above"}, {"step": "CH3CCHC(CH3)O* → CH3CCHCCH3* + O*", "times": "2", "rev-vdW-DF2": [-1.7, 0.58, 7.4, 8.4, 9.1], "r²SCAN+rVV10": [-1.81, 0.58, 7.4, 8.4, 9.1], "optB88-vdW": [-1.76, 0.55, 7.7, 8.7, 9.3], "RPBE": [-1.49, 0.68, 6.3, 7.5, 8.4], "bonds_at_the_saddle": "C–O 1.81 Å", "log10_prefactor": 13.5}, {"step": "CH3CCHCCH3* → CH3CCHCCH2* + H*", "times": "2", "rev-vdW-DF2": [0.43, 0.95, 4.1, 5.6, 6.7], "r²SCAN+rVV10": [0.46, 1.02, 3.3, 4.9, 6.1], "optB88-vdW": [0.4, 0.95, 4.0, 5.6, 6.6], "RPBE": [0.52, 1.03, 3.2, 4.9, 6.1], "bonds_at_the_saddle": "C–H 1.73 Å", "log10_prefactor": 13.9}, {"step": "CH3CCHCCH2* → CH2CCHCCH2* + H*", "times": "2", "rev-vdW-DF2": [0.25, 0.86, 5.3, 6.6, 7.6], "r²SCAN+rVV10": [0.2, 0.91, 4.8, 6.2, 7.2], "optB88-vdW": [0.24, 0.88, 5.0, 6.4, 7.4], "RPBE": [0.31, 0.92, 4.6, 6.1, 7.1], "bonds_at_the_saddle": "C–H 1.65 Å", "log10_prefactor": 14.2}, {"step": "CH2CCHCCH2* → CH2CCH* + CH2C*", "times": "2", "rev-vdW-DF2": [0.2, 1.09, 2.6, 4.6, 5.9], "r²SCAN+rVV10": [0.21, 1.2, 1.5, 3.7, 5.2], "optB88-vdW": [0.11, 1.05, 3.1, 5.0, 6.3], "RPBE": [0.19, 1.18, 1.8, 3.9, 5.3], "bonds_at_the_saddle": "C–C 2.13 Å", "log10_prefactor": 14.2}, {"step": "CH2C* → CHC* + H*", "times": "2", "rev-vdW-DF2": [0.2, 1.01, 3.8, 5.5, 6.6], "r²SCAN+rVV10": [0.03, 1.01, 3.8, 5.4, 6.6], "optB88-vdW": [0.19, 1.06, 3.3, 5.0, 6.2], "RPBE": [0.46, 1.13, 2.6, 4.4, 5.7], "bonds_at_the_saddle": "C–H 1.57 Å", "log10_prefactor": 14.4}, {"step": "CHC* → C2* + H*", "times": "2", "values": "as above"}, {"step": "CH2CCH* + H* → CH3CCH*", "times": "2", "values": "as above"}, {"step": "CH3CCH* → CH3CCH(g)", "times": "2", "values": "as above"}, {"step": "2 H* → H2*", "times": "3", "values": "as above"}, {"step": "H2* → H2(g)", "times": "3", "values": "as above"}]}, "by_thermodynamics": {"about": "Each reactant's most favourable overall reaction by itself or with the film, whatever its rate, among the calculated solids and this network's gases, by rev-vdW-DF2's free energy at 300 °C.", "Sc(acac)3": {"reaction": "20/3 Al3Sc(s) + Sc(acac)3(g) → 5 Al4C3(s) + 2 Sc2O3(s) + 11/3 ScH2(s) + 41/6 H2(g)", "electronic energy, and free energy at 200, 300 and 400 °C with each gas at 1 bar, in eV": {"rev-vdW-DF2": [-19.54, -23.54, -23.83, -24.15], "r²SCAN+rVV10": [-22.09, -26.09, -26.38, -26.7], "optB88-vdW": [-23.13, -27.12, -27.42, -27.74], "RPBE": [-10.64, -14.64, -14.93, -15.25]}, "agreement": "The functionals agree on the sign at 300 °C, where they differ by up to 12.49 eV, or 54% of its mean size."}, "Al(CH3)3": {"reaction": "Al3Sc(s) + Al(CH3)3(g) → Al4C3(s) + ScH2(s) + 7/2 H2(g)", "electronic energy, and free energy at 200, 300 and 400 °C with each gas at 1 bar, in eV": {"rev-vdW-DF2": [-0.55, -2.01, -2.15, -2.3], "r²SCAN+rVV10": [-0.65, -2.11, -2.25, -2.4], "optB88-vdW": [-0.97, -2.43, -2.57, -2.72], "RPBE": [1.2, -0.26, -0.4, -0.55]}, "agreement": "The functionals agree on the sign at 300 °C, where they differ by up to 2.17 eV, or 118% of its mean size."}}, "decomposition_in_the_gas": {"method": "Single points in Gaussian bases in our DFT code, on PBE0-D3(BJ) structures, for the single steps that a search with the learned potential OrbMol-v2 found likeliest. Saddles have transition-state theory's rates, and bonds that break without one a ceiling, from rejoining at every collision. The rates are for 10 Pa of the vapour in 100 Pa of N2, and are forward ones alone, so less is lost where the products rejoin. Surfaces, chains and routes of several steps aren't counted, and can be far faster. Against 5 measured rates of silanes' and aluminium alkyls' eliminations at high pressure, the rates were off by a mean factor of 18.1 in ωB97M-V, 19.8 in PBE0-D3(BJ) and 86.0 in r²SCAN-D4. As free-energy barriers, in ωB97M-V, 8 differences between them of over 0.2 eV (0.68 on average) were 29% off, and 100% had the right sign. So ωB97M-V missed our pass mark (tenfold, with differences under 50% off and 85% right in sign). No transition metal's rate was checked, nor the slowing at low pressure. These rates aren't in the simulation.", "Sc(acac)3": {"fastest_at_400_°C": "Sc(acac)3 → Sc(CH3C(O)CHC(CH2)O)(acac) + Hacac", "log10 of a ceiling on the calculated channels' forward rate per second at 200, 300 and 400 °C": {"ωB97M-V": [-12.7, -7.0, -3.0], "PBE0-D3(BJ)": [-10.7, -5.3, -1.6], "r²SCAN-D4": [-11.4, -6.0, -2.1], "ωB97M(2)": [-13.0, -7.3, -3.2]}}, "Al(CH3)3": {"fastest_at_400_°C": "Al(CH3)3 → Al(CH3)2 + CH3", "log10 of a ceiling on the calculated channels' forward rate per second at 200, 300 and 400 °C": {"ωB97M-V": [-21.6, -14.8, -9.9], "PBE0-D3(BJ)": [-18.9, -12.6, -8.1], "r²SCAN-D4": [-17.6, -11.4, -7.1], "ωB97M(2)": [-21.1, -14.3, -9.6], "CCSD(T)": [-20.3, -13.7, -9.0]}}}}, "simulated_growth": {"about": "Simulated every 25 °C. Growth is the metal's atoms a nm² in the last cycle, and counts from 0.15. It's unlimited, as in chemical vapour deposition, if it's over 30 or if a dose of the precursor by itself still deposits over a quarter as much after 200 to 1,900 s of it, on the shared steps, which lack any traps or routes that this cycle's add. That deposit may then still be changing, by tenfold or more. What one reactant deposits otherwise is named at about that share, and etching is a net loss of the metal. Such rates assume an endless supply of gas. Self-limited growth needn't be saturated, since the cycle may clear the residues that stop a reactant by itself. A window is where growth is self-limited, the metal's share of the deposit is within 9 at.% of the film's, the precursor doesn't go on depositing with its residues, and no foreign solid is named. One is named only if it's favoured at the end of every dose (in unlimited growth, of the precursor's), among the elements and the incomplete set of compounds, nearly all binary, that were calculated. The face also has to hold over one atom a nm² of each of its foreign elements, even if only in whole ligands, so a solid may be favoured within a window too. Of several, the one that gains most for each of its atoms is named, though another may be more stable. All four functionals put every checked deposition from a halide, a carbonyl or RuO4 too far uphill, by about half of its enthalpy's mean size, so a lack of growth, or etching, may be false even where they agree.", "doubt": "The precursor's carbon has no sink in the model's main runs, so any that stays shuts the face, and limits the growth by assumption. A lack of deposition by the precursor alone, or a window's upper end, is therefore no sign that it's stable. In the other limit, if its carbon can also become graphite with no barrier, which may be too easy, the precursor alone still stops up to 650 °C in rev-vdW-DF2. Other residues, or fragments that don't reach bare C, can still shut the face, so that is no sign of stability either.", "rev-vdW-DF2": {"outcomes": {"50 to 100 °C": "no growth of Al3Sc, with solid Sc2O3 favoured", "125 to 325 °C": "no growth of Al3Sc, with solid C favoured", "350 °C": "no growth of Al3Sc, with solid C favoured; the co-reactant by itself, from the clean face, goes on depositing its own metal", "375 to 650 °C": "the cycles deposit an excess of the co-reactant's metal, with solid C favoured; the co-reactant by itself, from the clean face, goes on depositing its own metal"}, "°C": [100, 150, 200, 250, 300, 350, 400], "Sc in a cycle": [0, 0, 0, 0, 0, 0, 0], "Al in a cycle": [0, 0, 0, 0, 0.2, 0.41, 1.9], "Sc from the precursor alone, with no sink for its carbon": [0, 0, 0, 0, 0, 0, 0], "Sc from the precursor alone, if its residues can form solids, and its carbon graphite, with no barrier": [0, 0, 0, 0, 0, 0.016, 0.012], "atoms from Al(CH3)3 alone, in one dose after a long exposure of the clean face": [0, 0, 0, 0, 0, 0.25, 0.64], "still_changing_in_the_last_cycle": "275 to 300, 375 to 475 and 600 to 650 °C", "C left in broken ligands by its first dose": [8.2, 8.1, 6.8, 6.8, 6.9, 7.2, 8.4], "at_350_°C_where_the_cycles_give_no_growth": {"left_on_each_nm2": {"Al*": 14, "Al(CH3)*": 6.5, "C2*": 5.2, "O*": 3.4}}}, "r²SCAN+rVV10": {"outcomes": {"50 to 150 °C": "no growth of Al3Sc, with solid Sc2O3 favoured", "175 to 250 °C": "no growth of Al3Sc, with solid C favoured", "275 to 300 °C": "no growth of Al3Sc, with solid C favoured; the co-reactant by itself, from the clean face, goes on depositing its own metal", "325 to 650 °C": "the cycles deposit an excess of the co-reactant's metal, with solid C favoured; the co-reactant by itself, from the clean face, goes on depositing its own metal"}, "°C": [100, 150, 200, 250, 300, 350, 400], "Sc in a cycle": [0, 0, 0, 0, 0, 0, 0], "Al in a cycle": [0, 0, 0, 0, 0.85, 9.3, 35], "Sc from the precursor alone, with no sink for its carbon": [0, 0, 0, 0, 0, 0, 0.0094], "Sc from the precursor alone, if its residues can form solids, and its carbon graphite, with no barrier": [0, 0, 0, 0, 0, 0, 0.017], "atoms from Al(CH3)3 alone, in one dose after a long exposure of the clean face": [0, 0, 0, 0, 0.8, 8.3, 7.9], "still_changing_in_the_last_cycle": "400 to 500 and 625 to 650 °C", "C left in broken ligands by its first dose": [8.2, 8.1, 7.8, 6.7, 6.7, 6.8, 7.1], "at_300_°C_where_the_cycles_give_no_growth": {"left_on_each_nm2": {"Al*": 14, "O*": 3.3, "C2*": 2.8, "Al(CH3)*": 2.5}, "most_limiting_step": "Sc(acac)* → Sc* + acac*, in the dose and purge of Al(CH3)3. Its barrier on the bare face is 2.01 eV. Made ten times faster both ways, it raises the growth a few cycles later from 0.00029 to 0.0029, the most of 15 tried that pile up no residue. Over the last 20 of 200 more cycles the mean growth is 0.0014 with that haste, and 0.00027 without. It makes a bare adatom, which real growth may not need."}}, "optB88-vdW": {"outcomes": {"50 to 125 °C": "no growth of Al3Sc, with solid Sc2O3 favoured", "150 to 325 °C": "no growth of Al3Sc, with solid C favoured", "350 to 375 °C": "no growth of Al3Sc, with solid C favoured; the co-reactant by itself, from the clean face, goes on depositing its own metal", "400 to 650 °C": "the cycles deposit an excess of the co-reactant's metal, with solid C favoured; the co-reactant by itself, from the clean face, goes on depositing its own metal"}, "°C": [100, 150, 200, 250, 300, 350, 400], "Sc in a cycle": [0, 0, 0, 0, 0, 0, 0], "Al in a cycle": [0, -0.0055, 0, 0, 0.081, 0.28, 1.6], "Sc from the precursor alone, with no sink for its carbon": [0, 0, 0, 0, 0, 0, 0], "Sc from the precursor alone, if its residues can form solids, and its carbon graphite, with no barrier": [0, 0, 0, 0, 0, 0.019, 0.0071], "atoms from Al(CH3)3 alone, in one dose after a long exposure of the clean face": [0, 0, 0, 0, 0, 0.18, 0.99], "still_changing_in_the_last_cycle": "300 to 325, 375 to 475 and 625 to 650 °C", "where_the_film_loses_almost_only_Al,_which_can't_last": "150 °C", "C left in broken ligands by its first dose": [8.3, 8.0, 6.9, 6.9, 6.8, 7.2, 8.8], "at_375_°C_where_the_cycles_give_no_growth": {"left_on_each_nm2": {"Al*": 14, "Al(CH3)*": 6.6, "C2*": 5.1, "O*": 3.7}}}, "RPBE": {"outcomes": {"50 to 75 °C": "no growth of Al3Sc", "100 to 225 °C": "no growth of Al3Sc, with solid C favoured", "250 to 300 °C": "no growth of Al3Sc, with solid C favoured; the co-reactant by itself, from the clean face, goes on depositing its own metal", "325 to 650 °C": "the cycles deposit an excess of the co-reactant's metal, with solid C favoured; the co-reactant by itself, from the clean face, goes on depositing its own metal"}, "°C": [100, 150, 200, 250, 300, 350, 400], "Sc in a cycle": [0, 0, 0, 0, 0, 0, 0], "Al in a cycle": [0, 0, 0, 0.18, 0.69, 1.7, 2.5], "Sc from the precursor alone, with no sink for its carbon": [0, 0, 0, 0, 0, 0, 0], "Sc from the precursor alone, if its residues can form solids, and its carbon graphite, with no barrier": [0, 0, 0, 0, 0, 0, 0], "atoms from Al(CH3)3 alone, in one dose after a long exposure of the clean face": [0, 0, 0, 0.15, 0.63, 1.7, 2.5], "still_changing_in_the_last_cycle": "225 °C", "C left in broken ligands by its first dose": [0, 0, 0, 0, 0, 0, 0], "at_300_°C_where_the_cycles_give_no_growth": {"left_on_each_nm2": {"Al*": 14, "C*": 0.87, "C2*": 0.64, "Al(CH3)*": 0.51}}}, "rev-vdW-DF2, if every adsorbate crowds every other": {"50 to 75 °C": "no growth of Al3Sc, with solid Sc2O3 favoured", "100 to 200 °C": "no growth of Al3Sc, with solid C favoured", "225 to 275 °C": "no growth of Al3Sc, with solid C favoured; the co-reactant by itself, from the clean face, goes on depositing its own metal", "300 to 650 °C": "the cycles deposit an excess of the co-reactant's metal, with solid C favoured; the co-reactant by itself, from the clean face, goes on depositing its own metal"}}, "one_simulated_cycle": {"about": "Cycle 100 of rev-vdW-DF2's simulation at 400 °C, on each nm². Only the largest amounts are given.", "doses": [{"dose": "Sc(acac)3", "gases_given_off_less_taken_up": {"CH3(g)": 1.1, "Al(CH3)3(g)": 0.0073}, "left_after_its_purge": {"Al*": 14, "C2*": 4.9, "O*": 4.0, "Al(CH3)*": 3.5, "C*": 0.15}, "change_in_solids": {"Al(s)": 1.1}}, {"dose": "Al(CH3)3", "gases_given_off_less_taken_up": {"CH3(g)": 4.4, "Al(CH3)3(g)": -1.9}, "left_after_its_purge": {"Al*": 14, "C2*": 4.9, "Al(CH3)*": 4.7, "O*": 4.0, "C*": 0.15}, "change_in_solids": {"Al(s)": 0.72}}]}, "simulated_window_up_to_400_°C": {"rev-vdW-DF2": "none", "r²SCAN+rVV10": "none", "optB88-vdW": "none", "RPBE": "none", "agreement": "No functional has one.", "rev-vdW-DF2, if every adsorbate crowds every other": "none"}}